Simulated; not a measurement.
{"formula": "CsYZnSe3", "space_group": "Cmcm", "property": "the band gap as a Kohn–Sham gap plus an explicit derivative discontinuity", "method": {"name": "the GLLB-SC potential, starting from the crystal as relaxed in r²SCAN+rVV10", "program": "GPAW 26.7.0", "run_in": "GLLB-SC", "in_general": "Kuisma and colleagues' potential (2010) models exact exchange, and jumps when an electron is added. It runs self-consistently on the ground state's structure, in any antiferromagnetic order, without spin–orbit coupling. Against measured gaps (Tran and Blaha's list, 2017), at measured cells, ours err by 0.35 eV without bias for 29 common s–p semiconductors. They average 0.8 eV too high for 19 wide-gap insulators, and 0.9 too low for four copper(I) compounds. GPAW gives the levels and the discontinuity, and our own scripts find the band edges. Any check in JDFTx uses pseudopotentials from an atomic solver of our own, since it can't read GPAW's files."}, "structure": {"cell": {"a": 4.129, "b": 15.784, "c": 10.908}, "sites": [["Cs", "4c", 0, 0.2589, 0.25], ["Y", "4a", 0, 0, 0], ["Zn", "4c", 0, 0.5409, 0.25], ["Se", "4c", 0, 0.946, 0.25], ["Se", "8f", 0, 0.3807, 0.5587]], "relaxed_in": "r²SCAN+rVV10", "starting_structure": "a measured one from the Crystallography Open Database"}, "values": {"band_gap_in_GLLB-SC_in_eV": 3.8, "excess_of_the_least_direct_gap_over_the_band_gap_in_GLLB-SC_in_eV": 0}, "notes_on_the_results": {"notes": ["Band gap in GLLB-SC, by GPAW, on the structure that r²SCAN+rVV10 gave: 3.80 eV, direct, at Γ.", "The Kohn–Sham levels lie 2.68 eV apart, and the derivative discontinuity raises the empty ones by 1.13 eV.", "Band gap in r²SCAN+rVV10 itself, by our DFT code in the ground state: 2.55 eV, indirect, from Γ to the zone-boundary point k = (0, 1, 0). Here k is in the reciprocal axes of the conventional cell."]}, "run_times": {"this_calculation": ["GPAW, GLLB-SC ground state and band-edge search (12 atoms, 48 k-points): 5.2 min on 16 vCPUs (AMD EPYC)."]}}